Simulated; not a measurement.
{"formula": "WMo2Se6", "space_group": "P3m1", "property": "spin–orbit splittings at the band edges", "method": {"name": "r²SCAN with spin–orbit coupling", "program": "The DFT code for the states' shares on the atoms", "known_error": "In our tests on 11 semiconductors with no atom heavier than tellurium, r²SCAN's split-off energies were typically 5% under the measured ones (in Carrier and Wei, arXiv:cond-mat/0403409), while its gaps are usually too narrow, and its spin splittings have had only one test against measurement (Sakano et al., arXiv:1205.3005)."}, "notes": ["The bands, and so the gap, were made self-consistent with spin–orbit coupling, with no atom moved.", "Coordinates of k are in the reciprocal axes of the conventional cell."], "caution": "The crystal's structure or ground state is in some doubt; see the notes after the results.", "values": {"r²SCAN_gap_without_the_coupling_eV": 1.1, "r²SCAN_gap_with_the_coupling_eV": 1.03, "valence_top_at": "H", "conduction_bottom_at": "near k = (0.18, 0.18, 0)", "valence_spin_splitting_meV": 500, "conduction_spin_splitting_meV": 24}, "structure": {"cell": {"a": 3.303, "c": 20.275}, "sites": [["W", "1a", 0, 0, 0], ["Mo", "1a", 0, 0, 0.3535], ["Mo", "1b", "1/3", "2/3", 0.6765], ["Se", "1a", 0, 0, 0.5947], ["Se", "1a", 0, 0, 0.7583], ["Se", "1b", "1/3", "2/3", 0.0821], ["Se", "1b", "1/3", "2/3", 0.2718], ["Se", "1b", "1/3", "2/3", 0.4353], ["Se", "1b", "1/3", "2/3", 0.9179]], "relaxed_in": "r²SCAN+rVV10", "starting_structure": "a calculated one from the Alexandria database"}, "ground_state": {"method": "r²SCAN+rVV10", "program": "dft", "energy_above_hull_meV_per_atom": 9, "magnetic_order": "none"}, "notes_on_the_results": {"notes": ["Without the coupling, neither edge is a threefold level that lies clear of the other bands, so no split-off energy is given.", "Spins at the valence edge: the band's two branches lie 496 meV apart, with their spins along [0 0 1]. The second branch is taken as the nearest level with an opposed spin that has over half in common with the edge (here 89%). That is the sum, over the atoms, of the smaller of the two states' shares on each, from a further run that projected them on atomic orbitals. A nearer level with an opposed spin lies 340 meV lower than the edge, but has only 12% in common with it by their shares on the atoms, and so is taken as another band's. The splitting includes any repulsion from that band. The edge is a valley away from the k-points at which time reversal makes them meet, so it has no linear coefficient.", "Spins at the conduction edge: the band's two branches lie 24 meV apart. The edge is a valley away from the k-points at which time reversal makes them meet, so it has no linear coefficient.", "The remaining notes are on the crystal's structure and ground state.", "At its size, the gap in r²SCAN+rVV10 is typically 20 to 40% too narrow, by our tests, and can be under half the real one."]}, "run_times": {"this_property": ["r²SCAN single point, 2 runs (9 atoms): 16 s (98 k-points) and 16 s (242 k-points) on 4 vCPUs (AMD EPYC).", "r²SCAN single point with band energies, 2 runs (9 atoms, 98 k-points): 14 s (bands at 20 k-points) and 17 s (bands at 47 k-points) on 4 vCPUs (AMD EPYC).", "r²SCAN+SOC single point with band energies (9 atoms, 98 k-points, with a search for the band edges over many further k-points): 30 s on 16 vCPUs (AMD EPYC).", "r²SCAN+SOC single point with band energies (9 atoms, 98 k-points, bands at 3 k-points): 2.1 min on 4 vCPUs (Intel Xeon).", "Together these used 20 vCPU-minutes."]}}